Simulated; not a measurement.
{"formula": "V2RhIr3", "space_group": "Cmmm", "property": "magnetocrystalline anisotropy and orbital moments", "method": {"name": "r²SCAN with spin–orbit coupling, in the projected form, by second variation, summed by tetrahedra", "program": "dft", "known_error": "On 20 ferromagnetic metals in our tests, given their measured structures and orders, it had the measured easy direction for 16 and the anisotropy constant within a factor of two for 10, but another order can reverse its sign. r²SCAN has no unique form for spins that can tilt. On 60 random magnets with small cells, in the DFT code but with smearing, older PAW data and coarser k-meshes, the spin–orbit part in its multicollinear form, which we trust less, differed from the projected form's by a median of 21%, and had the other sign for 6. In the projected form, second variation came within 10% of self-consistent runs for 56 of the 58 of those that had both."}, "notes": ["With so heavy an element, second variation can be a third off a self-consistent result.", "The anisotropy is for 0 K, and includes the dipolar energy. We haven't tested the orbital moments against measurements.", "An element's sites are numbered as they come in the structure.", "The remaining notes are on the crystal's structure and ground state.", "r²SCAN can give a metal moments that are too large, or that the real one lacks, and can choose the wrong order."], "structure": {"cell": {"a": 3.832, "b": 11.553, "c": 3.721}, "sites": [["V", "4i", 0, 0.3386, 0], ["Rh", "2a", 0, 0, 0], ["Ir", "2c", 0.5, 0, 0.5], ["Ir", "4j", 0, 0.1675, 0.5]], "relaxed_in": "r²SCAN", "starting_structure": "a calculated one from the Alexandria database"}, "values": {"anisotropy_constant_MJ_per_m3": 0.4, "anisotropy_energy_meV_per_magnetic_atom": 0.1, "easy_axis": "a", "hard_axis": "b", "direction_is_clear_of_the_k_point_error": true, "spin_magnetisation_T": 0.12, "orbital_moments_μB": {"spins along a": {"V": 0.001, "Rh": 0.01, "Ir1": 0.026, "Ir2": 0.02}, "spins along c": {"V": 0.011, "Rh": 0.014, "Ir1": 0.023, "Ir2": 0.014}}}, "ground_state": {"method": "r²SCAN", "program": "dft", "energy_above_hull_meV_per_atom": 25, "magnetic_order": "ferromagnetic"}, "notes_on_the_results": {"notes": ["Spin–orbit coupling is added to the collinear state by second variation. In r²SCAN the spin moments within atomic spheres are V 0.57, Rh −0.13, Ir1 −0.10, Ir2 −0.07 μB.", "The easiest direction is a. Spins along c cost 0.103 meV per magnetic atom more, and along b, the hardest, 0.345. The barrier between the first two is K = 0.40 MJ/m³, to within about 0.12 from the k-points and how they are summed.", "In meV per magnetic atom, the energy along c less that along a is made of +0.074 from spin–orbit coupling in second variation with smearing, +0.028 from removing the smearing and +0.001 from the dipolar fields between the atoms (without a sample's shape). Half the change in each element's spin–orbit energy is V +0.026, Rh +0.045, Ir −0.002. That splits what two elements cause together equally between them, and would add up to the first part if second order were exact.", "Orbital moments are means over a site's atoms, projected on orthogonalised (Löwdin) atomic orbitals, in second variation, and positive where parallel to the atom's spin.", "The anisotropy field 2|K|/M would be 8.3 T and the hardness 5.81, but no field, magnetic hardness or energy product is given as a value where μ₀M is under 0.2 T.", "The dipolar part is summed over the spin density of the run without spin–orbit coupling. It leaves out each atom's field on itself, taking an atom to be all the points that lie nearest to it.", "In its projected form, r²SCAN sees the spin density only along the direction that is being tested, so a tilt of the spins away from that direction has no exchange field.", "The finest k-mesh has 16,200 points. The directions' energies are summed on it by tetrahedra, which have no smearing but converge more slowly with the k-mesh. The density, the spin and orbital moments and the elements' shares have a Gaussian smearing of 0.1 eV. The PAW data and the cutoff, of 627 eV, are the defaults of the DFT code."]}, "run_times": {"this_property": ["r²SCAN single point (6 atoms, 600 k-points, spin-polarised): 52 s on 4 vCPUs (Intel Xeon).", "NumPy and SciPy, dipolar sum over the spin density: 5 s on 4 vCPUs (Intel Xeon).", "r²SCAN single point with force-theorem magnetic anisotropy, continued from the converged state, 2 runs (6 atoms, 600 k-points, spin-polarised): 7.3 min (4,800-point k-mesh for the non-self-consistent bands) and 29 min (16,200-point k-mesh for the non-self-consistent bands) on 4 vCPUs (Intel Xeon).", "Together these used 2.5 vCPU-hours."]}}